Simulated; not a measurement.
{"formula": "AgGaGeSe4", "space_group": "I-4", "property": "lattice thermal conductivity", "of": {"temperature_K": 300}, "method": {"name": "the phonons' Boltzmann equation with three-phonon, four-phonon and isotope scattering, and wave-like tunnelling between branches, on forces from r²SCAN+rVV10", "program": "The DFT code, phono3py 4.13 and FourPhonon 1.3, with our own scripts for the force constants", "known_error": "In our test of r²SCAN near 300 K on 44 crystals that are bonded in three dimensions, it lay typically 13% above single crystals' measured values and 50% above polycrystals', and one in ten was off by a factor of 2."}, "notes": ["The crystal is taken as perfectly ordered, and any mixing of its elements on one kind of site, as in a solid solution, would usually lower the conductivity, and greatly if their masses differ widely.", "The conductivity is a mean over directions, for the perfect lattice as it is at 0 K, whether or not that survives to this temperature.", "The force constants were fitted to the forces in 206 randomly displaced supercells, with Born charges found by perturbation theory with r²SCAN.", "The strongest bonds set the cubic forces' share, which says little of a loosely held atom.", "The carriers' medians are weighted by the heat that each mode carries, and that of the free path needn't be the product of the other two. These medians follow whichever modes still carry the heat, so more scattering can raise them.", "Branches are counted from the lowest at each wavevector.", "The phonons' mesh has 1,694 wavevectors, and a listed mode's share of the heat is that of all its equivalent wavevectors together. The modes nearest Γ also stand for the longer waves that the mesh misses, so their shares, and those of the lowest frequencies, depend on the mesh. The four-phonon rates are sampled at random, so the lifetime and share of a mode that is scattered mostly that way can be far off.", "Tunnelling between branches is in the conductivity, and is left out of the shares of the heat and of the medians.", "Wavevectors q are in the reciprocal axes of the conventional cell.", "The remaining notes are on the crystal's structure and ground state.", "r²SCAN+rVV10 puts Cu's and Ag's filled d levels too high, so such a compound's gap is typically 0.6 to 1.1 eV too narrow, and can close."], "caution": "The crystal's structure or ground state is in some doubt; see the notes after the results.", "structure": {"cell": {"a": 5.887, "c": 10.25}, "sites": [["Ag", "2a", 0, 0, 0], ["Ga", "2b", 0, 0, 0.5], ["Ge", "2c", 0, 0.5, 0.25], ["Se", "8g", 0.2343, 0.2349, 0.3615]], "relaxed_in": "r²SCAN+rVV10", "starting_structure": "a calculated one from the Alexandria database"}, "values": {"conductivity_W_per_m_K": 2.1, "conductivity_by_axis_W_per_m_K": {"a": 2.0, "b": 2.0, "c": 2.2}, "isotopically_pure_conductivity_W_per_m_K": 2.1, "conductivity_in_100_nm_grains_W_per_m_K": 1.3, "conductivity_by_axis_within_one_100_nm_grain_W_per_m_K": {"a": 1.2, "b": 1.2, "c": 1.4}, "frequency_below_which_heat_is_carried_in_100_nm_grains_cm-1": {"50%": 34, "90%": 76}, "percent_of_heat_by_the_lowest_three_branches_in_100_nm_grains": 75, "lattice_thermal_diffusivity_mm2_per_s": 1.3, "isochoric_heat_capacity_MJ_per_m3_K": 1.55, "heat_carriers": {"median_free_path_nm": 53, "median_speed_km_per_s": 1.6, "median_lifetime_ps": 28, "percent_of_heat_capacity_that_carries_half_the_heat": 0.68}, "frequency_below_which_heat_is_carried_cm-1": {"50%": 26, "90%": 66}, "percent_of_heat_by_frequency_cm-1": {"0 to 10": 10, "10 to 20": 25, "20 to 30": 22, "30 to 40": 21, "40 to 50": 5, "50 to 60": 4, "60 to 70": 4, "70 to 80": 4, "over 80": 5}, "percent_of_heat_by_branch": {"1": 39, "2": 23, "3": 21, "4": 4, "5": 3, "6": 4, "7 to 21": 5}, "modes_that_carry_the_most_heat": [{"branch": 1, "at": "q = (1/11, 0, 0)", "equivalent_wavevectors": 4, "frequency_cm-1": 9, "speed_km_per_s": 1.8, "lifetime_ps": 270, "percent_of_heat": 4.3}, {"branch": 3, "at": "q = (1/11, 0, 0)", "equivalent_wavevectors": 4, "frequency_cm-1": 16, "speed_km_per_s": 3.1, "lifetime_ps": 81, "percent_of_heat": 4.2}, {"branch": 3, "at": "q = (0, 0, 1/7)", "equivalent_wavevectors": 2, "frequency_cm-1": 15, "speed_km_per_s": 3.1, "lifetime_ps": 140, "percent_of_heat": 3.1}, {"branch": 1, "at": "q = (1/11, 0, 1/7)", "equivalent_wavevectors": 8, "frequency_cm-1": 9, "speed_km_per_s": 1.4, "lifetime_ps": 190, "percent_of_heat": 3.0}, {"branch": 1, "at": "q = (1/11, 1/11, 1/7)", "equivalent_wavevectors": 8, "frequency_cm-1": 12, "speed_km_per_s": 1.8, "lifetime_ps": 110, "percent_of_heat": 2.7}, {"branch": 3, "at": "q = (1/11, 0, 1/7)", "equivalent_wavevectors": 8, "frequency_cm-1": 24, "speed_km_per_s": 3.3, "lifetime_ps": 28, "percent_of_heat": 2.6}, {"branch": 2, "at": "q = (1/11, 0, 1/7)", "equivalent_wavevectors": 8, "frequency_cm-1": 15, "speed_km_per_s": 2.0, "lifetime_ps": 72, "percent_of_heat": 2.5}, {"branch": 2, "at": "q = (1/11, 0, 0)", "equivalent_wavevectors": 4, "frequency_cm-1": 11, "speed_km_per_s": 2.1, "lifetime_ps": 95, "percent_of_heat": 2.2}], "heat_capacity_weighted_anharmonic_linewidth_percent_of_frequency": 2.1, "cubic_forces_at_classical_thermal_displacements_percent_of_harmonic": 19, "four_phonon_percent_of_heat_carrying_phonons_scattering": 16, "tunnelling_percent_of_conductivity": 3}, "ground_state": {"method": "r²SCAN+rVV10", "program": "dft", "energy_above_hull_meV_per_atom": 8, "magnetic_order": "none"}, "notes_on_the_results": {"notes": ["The conductivity would be 20% higher without four-phonon scattering, and 1% lower in the relaxation-time approximation.", "Our own correction for the longest sound waves, which phono3py's mesh samples poorly, gives 13% of the conductivity.", "The grains' walls are taken to scatter every phonon. The conductivity in grains includes 0.07 W/(m K) of tunnelling, which was calculated again with the walls' scattering added to the modes' widths. The values by axis within one grain include tunnelling.", "Tunnelling isn't calculated again for the mean values without four-phonon scattering and with one isotope of each element, but is held at 0.07 W/(m K).", "By the fitted force constants, the lowest optical mode at Γ is 48 cm⁻¹, with 47% of its kinetic energy on Se and 44% on Ag; and the lowest mode of the waves that double the cell, at q = (1/2, 0, 1/2), is 33 cm⁻¹, with 49% of its kinetic energy on Se, 29% on Ag, 11% on Ge and 11% on Ga. Under 40 cm⁻¹ the fit can be off by tens of cm⁻¹, and can hide a weak instability. A mode can be low because its atoms are heavy, so these shares needn't show which atom is held most loosely.", "A separate calculation of its harmonic spectrum, by frozen waves, found no imaginary mode at its own wavevectors.", "The remaining notes are on the crystal's structure and ground state.", "The crystal lies 8 meV per atom above another structure of this formula, one from our own calculations in space group I-4 too but with its atoms arranged differently."]}, "run_times": {"this_property": ["Drawing of randomly displaced supercells: 2 s on 4 vCPUs (Intel Xeon).", "r²SCAN+rVV10 single point, 136 runs: from 5 s (35 atoms, 6 k-points) to 18 s (35 atoms, 16 k-points) on 16 vCPUs (AMD EPYC), summing to 24 min.", "r²SCAN+rVV10 single point, 74 runs: from 17 s (21 atoms, 9 k-points) to 30 s (28 atoms, 9 k-points) on 4 vCPUs (AMD EPYC), summing to 28 min.", "r²SCAN DFPT permittivity and Born charges with their ground state (7 atoms, 5×5×5 k-mesh, further k-points of its own for the field's response): 17 s on 16 vCPUs (AMD EPYC).", "phono3py and FourPhonon, phonon Boltzmann transport with three-phonon scattering and randomly sampled four-phonon processes, after a fit of force constants to given forces (7 atoms, 1,694 three-phonon q-points): 7.5 min on 16 vCPUs (AMD EPYC).", "Together these used 10 vCPU-hours."]}}